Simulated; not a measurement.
{"formula": "Li2EuSiS4", "space_group": "I-42m", "property": "magnetic ground state among collinear orders", "method": {"name": "r²SCAN", "program": "dft", "known_error": "On compounds whose moments are Eu's in our tests, it told rightly whether a magnet has a net moment or is an antiferromagnet in 40 of 65, gave a net moment to 25 of the 51 antiferromagnets, and gave moments to all 6 that have no magnetic order. Its competing phases and elements may have used any of our builds. Put on one zero, their energies agreed within 0.13 meV per atom in nine of ten, but about one magnetic run in fifty ended in another state."}, "notes": ["The moments are spins alone, and a site's is that within a sphere whose radius is about 0.4 of its atom's shortest bond.", "r²SCAN can make the volume of a compound of divalent Eu 5% too small.", "r²SCAN puts europium's filled 4f states too high, so the real gap may be much wider than r²SCAN's."], "caution": "Some of these results are doubtful; see the notes after them.", "structure": {"cell": {"a": 6.477, "c": 7.636}, "sites": [["Li", "4d", 0, 0.5, 0.25], ["Eu", "2a", 0, 0, 0], ["Si", "2b", 0, 0, 0.5], ["S", "8i", 0.1914, 0.1914, 0.3416]], "relaxed_in": "r²SCAN", "starting_structure": "a calculated one, made by putting other elements into a structure from the Materials Project or the Crystallography Open Database and relaxing it with the learned potential PET-OMat"}, "values": {"magnetic_order": "ferromagnetic", "kind_of_order_is_decided_in_this_method": false, "net_moment_μB_per_formula_unit": 7.0, "magnetisation_T": 0.51, "site_moments_μB": {"Eu": 6.88}, "list_of_orders": [{"order": "parallel spins", "energy_meV_per_magnetic_atom": 0}, {"order": "spins opposed in half of the Eu–Eu pairs at 5.96 Å and half at 6.48 Å", "energy_meV_per_magnetic_atom": 0.4}, {"order": "spins opposed in half of the Eu–Eu pairs at 5.96 Å and all at 6.48 Å", "energy_meV_per_magnetic_atom": 0.4}, {"order": "spins opposed in all of the Eu–Eu pairs at 5.96 Å and none at 6.48 Å", "energy_meV_per_magnetic_atom": 0.7}]}, "ground_state": {"method": "r²SCAN", "program": "dft", "energy_above_hull_meV_per_atom": 0}, "notes_on_the_results": {"notes": ["By their coarse meshes of k-points, the list's energies can be several meV off.", "The lowest orders that were compared lie within 1 meV per magnetic atom of each other, so in this method the crystal would order only below about 10 K, if at all, unless other pairs of spins couple more strongly.", "The magnetic order is undecided, since the lowest states are too close to rank with confidence. One of them has opposed spins and no net moment, and the values are for another. The pairs that S bridges at over 140° are Eu–S–Eu at 5.96 Å (147°).", "This is the lowest state found from four collinear starts. The list's distances and energies, per Eu, are from rougher runs with fewer k-points, on the structure relaxed from parallel spins. With the full k-points, and relaxed only where that promised a gain, the best other state lies 0.3 meV per Eu higher. The gap depends on the order: in r²SCAN and on the same k-points, another state, with opposed spins and no net moment, has a gap that is 0.10 eV wider."]}}